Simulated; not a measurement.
{"formula": "Sr4Ti5Si4O22", "space_group": "C2/m", "property": "lattice thermal conductivity", "of": {"temperature_K": 600}, "method": {"name": "the phonons' Boltzmann equation with three-phonon, four-phonon and isotope scattering, and wave-like tunnelling between branches, on forces from r²SCAN", "program": "The DFT code, phono3py 4.13 and FourPhonon 1.3, with our own scripts for the force constants", "known_error": "In our test of r²SCAN near 300 K on 7 crystals with such strongly damped phonons, it was typically a factor of 1.4 from the measured value, and mostly too low."}, "notes": ["The conductivity is a mean over directions, for the perfect lattice as it is at 0 K, whether or not that survives to this temperature.", "The force constants were fitted to the forces in 70 randomly displaced supercells, with Born charges found by perturbation theory with r²SCAN.", "The strongest bonds set the cubic forces' share, which says little of a loosely held atom.", "The carriers' medians are weighted by the heat that each mode carries, and that of the free path needn't be the product of the other two. These medians follow whichever modes still carry the heat, so more scattering can raise them.", "Branches are counted from the lowest at each wavevector.", "The phonons' mesh has 162 wavevectors, and a listed mode's share of the heat is that of all its equivalent wavevectors together. The modes nearest Γ also stand for the longer waves that the mesh misses, so their shares, and those of the lowest frequencies, depend on the mesh. The four-phonon rates are sampled at random, so the lifetime and share of a mode that is scattered mostly that way can be far off.", "Tunnelling between branches is in the conductivity, and is left out of the shares of the heat and of the medians.", "The grains' walls are taken to scatter every phonon. The values by axis within one grain have the bulk crystal's tunnelling.", "An element's sites are numbered in the order in which the structure lists them.", "Wavevectors q are in the reciprocal axes of the conventional cell.", "The remaining notes are on the crystal's structure and ground state.", "The gap in r²SCAN is typically 20 to 30% too narrow, by our tests."], "caution": "Some of these results are doubtful; see the notes after them.", "structure": {"cell": {"a": 13.962, "b": 5.631, "c": 11.887, "beta": 114.35}, "sites": [["Sr", "4i", 0.265, 0, 0.233], ["Sr", "4i", 0.4538, 0, 0.7604], ["Ti", "2a", 0, 0, 0], ["Ti", "4h", 0, 0.2574, 0.5], ["Ti", "4i", 0.2265, 0, 0.4995], ["Si", "4i", 0.0943, 0, 0.7701], ["Si", "4i", 0.3427, 0, 0.9534], ["O", "4i", 0.0302, 0, 0.8563], ["O", "4i", 0.0951, 0, 0.5004], ["O", "4i", 0.2215, 0, 0.8449], ["O", "4i", 0.3534, 0, 0.0905], ["O", "4i", 0.4075, 0, 0.5006], ["O", "8j", 0.0635, 0.2348, 0.6819], ["O", "8j", 0.1055, 0.2604, 0.0814], ["O", "8j", 0.2083, 0.2499, 0.3819]], "relaxed_in": "r²SCAN", "starting_structure": "a measured one from the Crystallography Open Database"}, "values": {"conductivity_W_per_m_K": 2.5, "conductivity_by_axis_W_per_m_K": {"a": 2.1, "b": 3.4, "c": 2.1}, "principal_conductivities_W_per_m_K": [2.0, 2.2, 3.4], "isotopically_pure_conductivity_W_per_m_K": 2.5, "conductivity_in_100_nm_grains_W_per_m_K": 2.3, "conductivity_by_axis_within_one_100_nm_grain_W_per_m_K": {"a": 1.9, "b": 3.1, "c": 1.9}, "frequency_below_which_heat_is_carried_in_100_nm_grains_cm-1": {"50%": 77, "90%": 404}, "percent_of_heat_by_the_lowest_three_branches_in_100_nm_grains": 52, "lattice_thermal_diffusivity_mm2_per_s": 0.83, "isochoric_heat_capacity_MJ_per_m3_K": 3.06, "heat_carriers": {"median_free_path_nm": 9.8, "median_speed_km_per_s": 3.1, "median_lifetime_ps": 2.6, "percent_of_heat_capacity_that_carries_half_the_heat": 0.6}, "frequency_below_which_heat_is_carried_cm-1": {"50%": 71, "90%": 390}, "percent_of_heat_by_frequency_cm-1": {"0 to 50": 27, "50 to 100": 39, "100 to 150": 7, "150 to 200": 6, "200 to 250": 4, "250 to 300": 4, "300 to 350": 3, "350 to 400": 2, "400 to 450": 3, "450 to 500": 1, "over 500": 5}, "percent_of_heat_by_branch": {"1": 25, "2": 21, "3": 12, "4": 5, "5": 2, "6": 1, "7 to 105": 34}, "modes_that_carry_the_most_heat": [{"branch": 1, "at": "q = (0, 1/9, 0)", "equivalent_wavevectors": 2, "frequency_cm-1": 23, "speed_km_per_s": 3.5, "lifetime_ps": 24, "percent_of_heat": 3.2}, {"branch": 3, "at": "q = (0, 1/9, 0)", "equivalent_wavevectors": 2, "frequency_cm-1": 53, "speed_km_per_s": 7.2, "lifetime_ps": 5.7, "percent_of_heat": 3.2}, {"branch": 2, "at": "q = (1/3, 1/9, 0)", "equivalent_wavevectors": 4, "frequency_cm-1": 47, "speed_km_per_s": 4.2, "lifetime_ps": 6.7, "percent_of_heat": 3.0}, {"branch": 4, "at": "q = (0, 0, 1/3)", "equivalent_wavevectors": 2, "frequency_cm-1": 77, "speed_km_per_s": 6.6, "lifetime_ps": 3.7, "percent_of_heat": 2.9}, {"branch": 3, "at": "q = (1/3, 0, 0)", "equivalent_wavevectors": 2, "frequency_cm-1": 57, "speed_km_per_s": 6.3, "lifetime_ps": 4.8, "percent_of_heat": 2.9}, {"branch": 1, "at": "q = (1/3, 0, −1/3)", "equivalent_wavevectors": 2, "frequency_cm-1": 33, "speed_km_per_s": 2.9, "lifetime_ps": 18, "percent_of_heat": 2.6}, {"branch": 2, "at": "q = (0, 1/9, 0)", "equivalent_wavevectors": 2, "frequency_cm-1": 29, "speed_km_per_s": 4.3, "lifetime_ps": 13, "percent_of_heat": 2.6}, {"branch": 2, "at": "q = (0, 1/9, 1/3)", "equivalent_wavevectors": 4, "frequency_cm-1": 56, "speed_km_per_s": 4.3, "lifetime_ps": 4.9, "percent_of_heat": 2.5}], "heat_capacity_weighted_anharmonic_linewidth_percent_of_frequency": 5.5, "cubic_forces_at_classical_thermal_displacements_percent_of_harmonic": 20, "four_phonon_percent_of_heat_carrying_phonons_scattering": 18, "tunnelling_percent_of_conductivity": 43}, "ground_state": {"method": "r²SCAN", "program": "dft", "energy_above_hull_meV_per_atom": 0, "magnetic_order": "none"}, "notes_on_the_results": {"notes": ["The direction of the lowest principal value lies 30° from c.", "The conductivity would be 14% higher without four-phonon scattering, and unchanged in the relaxation-time approximation.", "Our own correction for the longest sound waves, which phono3py's mesh samples poorly, gives 9% of the conductivity.", "Tunnelling isn't calculated again for the mean values without four-phonon scattering, with one isotope of each element and in grains, but is held at 1.1 W/(m K).", "By the fitted force constants, the lowest optical mode at Γ is 77 cm⁻¹, moving the atoms mostly along b, with 82% of its kinetic energy on Sr (44% on Sr1 and 38% on Sr2) and 15% on O; and the lowest mode of the waves that double the cell, at q = (0, 0, 1/2), is 44 cm⁻¹, moving the atoms mostly along b, with 49% of its kinetic energy on Sr (28% on Sr2 and 21% on Sr1), 25% on Ti (15% on Ti3) and 22% on O.", "At 600 K its phonons are strongly damped. Heat then also shifts their frequencies, which is left out, and can change the value by a third or more.", "A separate calculation of its harmonic spectrum, by frozen waves, found no imaginary mode at its own wavevectors."]}, "run_times": {"this_property": ["Drawing of randomly displaced supercells: 4 s on 4 vCPUs (Intel Xeon).", "r²SCAN single point, 74 runs: from 9 s (105 atoms, 3 k-points) to 83 s (175 atoms, 6 k-points) on 16 vCPUs (AMD EPYC), summing to 36 min.", "r²SCAN DFPT permittivity and Born charges with their ground state (35 atoms, 50 k-points, further k-points of its own for the field's response): 53 s on 16 vCPUs (AMD EPYC).", "phono3py and FourPhonon, phonon Boltzmann transport with three-phonon scattering and randomly sampled four-phonon processes, after a fit of force constants to given forces (35 atoms, 162 three-phonon q-points): 16 min on 16 vCPUs (AMD EPYC).", "Together these used 14 vCPU-hours."]}}